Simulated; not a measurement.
{"material": "amorphous La₂O₃", "defect": "Gd in place of La", "method": "These results are calculated by density functional theory, in the hybrid HSE06 unless a key names another functional. The film is modelled by 6 periodic cells, with no surface, which were chosen from 9 for a low energy and a wide gap. First the learned potential PET-MAD-S 1.6 quenched them from the melt at about 400 K/ps, with springs to keep hot anions from pairing. r²SCAN then aged each by keeping whichever of over 100 local disturbances lowered it, and r²SCAN+rVV10 relaxed it to zero stress. Plain r²SCAN then relaxed its atoms once more. Each site is a random La atom of a cell. The film only relaxes about the defect, and isn't melted or annealed with it, so an impurity that was there during growth may be bonded otherwise. Our plane-wave PAW DFT code relaxed each charge at fixed volume and spin, first in r²SCAN (500 eV) from distorted starts and from the neighbouring charges' structures, and then in HSE06 (450 eV) from the best of those, at Γ. Spin–orbit coupling and zero-point motion are left out. Charged cells have Kumagai and Oba's correction, and vertical levels that of Gake et al., both in our own code, with the film's dielectric constants from perturbation theory in r²SCAN, at Γ in one to three of its cells.", "known_error": "In our tests, mostly on vacancies, H and main-group guests in oxides and nitrides, a site's thermodynamic level in HSE06 moved by 0.05 eV in VASP at the same structures (root mean square), by 0.2 in a cell four times as large, and by 0.2 with 60% more starts, which moved a mean of six sites by 0.1. Most hardly moved, and a few by 1 eV or more. Those starts moved HSE06's vertical levels by 0.4 eV, and formation energies in both HSE06 and r²SCAN by 0.2, apart from two sites in Si₃N₄. Where we compared them, HSE06's gaps of such cells lay from about 1.5 eV under measured ones (SiO₂ and AlN) to about 1 over (Nb₂O₅), so whether a level near an edge is in a real film's gap isn't settled.", "check_against_measurements": "In HSE06, eleven vertical levels in amorphous oxides were 0.9 eV from measured absorption, photoemission and detrapping energies (root mean square), which misses our bar of 0.6, though an absorption also has the attraction that these leave out. The error in a change was 1.2 eV, against 2.1 for predicting none. HSE06's thermodynamic levels in two silicate glasses failed against redox potentials in melts: under 80% of pairs were in order, and changes were worse than predicting none. A melt compensates each charge and these cells don't, and the errors follow the defect's charge, by about 1 eV for each unit.", "warnings": ["Where a relaxed state has an unpaired hole on the film's anions, its spin was only tried parallel to the 4f shell's."], "definitions": "A level is the Fermi level at which two relaxed charges are equal in energy, whatever barrier lies between them. A vertical level keeps the atoms of its first charge, and has no attraction between electron and hole. Each method's edges are its own highest filled and lowest empty levels of the same cell with nothing added. They can be tail states, and they and the film's own traps can lie on the miscoordinated atoms that a fast quench leaves. U is the level at which a charge gains an electron less that at which it loses one. It is given only at sites where every carrier is on or beside the defect, and the spin on the Gd changes in both steps with no bond between anions made or broken, so its mean needn't be the difference of the mean levels. A carrier counts as spread if under about half of it lies in a sphere of 15 atoms' volume. So small a cell can't hold a shallow, hydrogen-like state. A state with no unpaired electron is spin-restricted. Each method has its own state of each charge, which is the lowest that it found, except that one with a spread carrier has to be 0.7 eV lower to count, and one with a carrier trapped elsewhere 0.5 eV. Charges that weren't tried can be lower, as the film itself can trap further carriers. A bond is any contact within 0.45 Å of the covalent radii's sum that no third atom bridges at over 80°. Formation energies have the Fermi level at the method's own valence edge, and exchange atoms with hcp Gd and double hcp La. They leave out what the glass itself gained, where undoing the defect shows a gain. If the Gd held all the change, its formal valence would be the charge plus 3. An atom's spin or share is that in its Voronoi cell.", "charges_tried": ["+1", "0", "−1"], "site": "1 of 6", "place_angstrom": [12.02, 8.44, 9.94], "bonds_of_the_La_that_was_there_in_r2scan": "O at 2.33, O at 2.38, O at 2.38, O at 2.51, O at 2.64, O at 2.67, O at 2.71 Å", "the_host_cells_atoms_by_number_of_bonds_in_r2scan": {"La": {"5": 2, "6": 22, "7": 17, "8": 1}, "O": {"3": 2, "4": 44, "5": 15, "6": 2}}, "structure_before_relaxing_made_from_the_r2scan_host": {"lattice_angstrom": [[12.027, 0.23, 0.23], [0.225, 12.414, -0.317], [0.245, -0.328, 12.133]], "positions_angstrom": {"La1": [8.21, 11.82, 6.51], "La2": [6.06, 0.1, 10.28], "La3": [2.31, 11.12, 9.7], "La4": [4.23, 10.18, 3.52], "La5": [5.82, 3.58, 11.82], "La6": [10.24, 11.91, 10.28], "La7": [8.06, 4.83, 2.61], "La8": [2.68, 5.59, 10.48], "La9": [1.64, 2.22, 10.28], "La10": [10.46, 7.85, 5.32], "La11": [8.44, 8.94, 8.68], "La12": [3.69, 0.41, 1.14], "La13": [8.68, 6.9, 11.78], "La14": [6.08, 7.59, 5.55], "La15": [1.89, 1.33, 4.78], "La16": [4.69, 2.47, 7.89], "La17": [1.86, 6.72, 3.96], "La18": [10.92, 2.04, 8.06], "La19": [7.89, 3.05, 5.91], "La20": [10.48, 9.98, 0.78], "La21": [5.65, 0.74, 4.33], "La22": [10.21, 0.74, 4.25], "La23": [6.44, 10.21, 0.36], "La24": [6.69, 5.4, 8.74], "La25": [4.8, 11.11, 6.89], "La26": [12.77, 10.44, 3.64], "La27": [10.15, 3.08, 11.61], "La28": [5.02, 7.0, 1.94], "La29": [11.16, 4.2, 4.68], "La30": [8.05, 9.98, 3.64], "La31": [2.45, 8.18, 7.1], "La32": [12.13, 0.87, 1.32], "La33": [2.09, 3.74, 1.67], "La34": [11.43, 6.48, 1.63], "La35": [10.75, 5.68, 8.29], "La36": [7.64, 1.15, 1.41], "La37": [1.79, 4.49, 6.97], "La38": [4.96, 8.41, 9.93], "La39": [-0.36, 10.62, 6.63], "La40": [4.68, 4.27, 4.52], "La41": [2.13, 8.89, 0.52], "O42": [6.67, 15.31, 3.55], "O43": [10.18, 0.83, 12.66], "O44": [6.18, 3.08, 9.66], "O45": [8.02, 11.68, 11.45], "O46": [12.71, 5.19, 3.24], "O47": [3.74, 9.72, 8.36], "O48": [10.08, 10.51, 5.04], "O49": [8.19, 8.41, 5.53], "O50": [3.61, -0.27, 5.23], "O51": [4.93, 5.98, 10.16], "O52": [11.24, 11.61, 2.31], "O53": [4.13, 9.05, 5.65], "O54": [0.99, 9.72, 8.24], "O55": [7.79, 3.27, 0.75], "O56": [0.81, 8.76, 5.38], "O57": [8.37, 9.17, 1.33], "O58": [9.26, 3.05, 3.93], "O59": [9.66, 4.15, 6.99], "O60": [2.84, 3.67, 8.86], "O61": [6.36, 1.2, 6.61], "O62": [0.34, 0.31, 9.21], "O63": [3.15, 6.08, 5.79], "O64": [12.26, -0.14, 5.5], "O65": [0.18, 1.83, 3.12], "O66": [6.65, 5.93, 0.74], "O67": [6.82, 10.91, 8.23], "O68": [5.76, 1.3, 12.34], "O69": [12.46, 2.97, 6.36], "O70": [11.65, 3.73, 9.54], "O71": [9.92, 6.11, 3.69], "O72": [10.47, 8.05, 7.76], "O73": [12.19, 3.25, 0.33], "O74": [6.25, 5.93, 3.83], "O75": [5.4, -0.7, 2.39], "O76": [9.75, 11.13, 8.1], "O77": [3.37, 2.08, 2.91], "O78": [2.57, 8.07, 10.4], "O79": [2.37, 11.26, 1.96], "O80": [3.37, 2.91, 5.96], "O81": [1.17, 6.3, 8.57], "O82": [11.95, 6.03, 6.03], "O83": [6.0, 8.74, 3.21], "O84": [3.52, 5.35, 2.78], "O85": [7.18, 8.46, 10.69], "O86": [1.92, 6.2, 12.65], "O87": [3.96, 0.41, 8.9], "O88": [8.23, 12.45, 3.33], "O89": [9.57, 5.42, 0.74], "O90": [2.79, 8.46, 2.81], "O91": [9.47, 1.61, 9.86], "O92": [2.41, 12.83, 11.41], "O93": [6.44, 10.93, 5.06], "O94": [6.06, 4.38, 6.74], "O95": [6.32, 7.57, 7.95], "O96": [8.83, 6.16, 9.56], "O97": [11.71, 8.67, 2.54], "O98": [3.4, 3.55, 11.76], "O99": [4.47, 8.76, 0.38], "O100": [9.95, 9.49, 10.46], "O101": [0.57, 10.22, 11.31], "O102": [11.13, 7.52, 11.95], "O103": [4.73, -1.43, 11.38], "O104": [9.4, 1.2, 6.42], "Gd105": [12.02, 8.44, 9.94]}}, "gap_in_hse06_ev": 4.92, "gap_in_r2scan_ev": 3.86, "levels": [{"charges": "+1/0", "above_valence_edge_in_hse06_ev": 0.88, "below_conduction_edge_in_hse06_ev": 4.05, "above_valence_edge_in_r2scan_ev": 0.21, "notes_on_hse06": ["Here the spin changes on the atoms beside the Gd, and hardly on the Gd itself."]}, {"charges": "0/−1", "above_valence_edge_in_hse06_ev": 4.21, "below_conduction_edge_in_hse06_ev": 0.71, "above_valence_edge_in_r2scan_ev": 3.49, "notes_on_hse06": ["Here a carrier lies mainly on the film's atoms beyond the defect's first neighbours at charge −1, in a trap that the film has anyway or that the defect made."]}], "vertical_levels": [{"from_charge": "+1", "to_charge": "0", "above_valence_edge_in_hse06_ev": 2.64, "below_conduction_edge_in_hse06_ev": 2.28}, {"from_charge": "0", "to_charge": "+1", "above_valence_edge_in_hse06_ev": -0.23, "below_conduction_edge_in_hse06_ev": 5.15, "notes_on_hse06": ["Here it lies within the valence band."]}], "states_in_hse06": [{"charge": "+1", "unpaired_electrons": 8, "carriers": "on or beside the defect", "lowest_of_the_charges_tried_at_fermi_levels": "below 0.88 eV", "formation_energy_in_r2scan_ev": -0.26, "correction_included_in_hse06_ev": 0.05, "bonds_of_the_added_Gd": "O at 2.20, O at 2.33, O at 2.33, O at 2.36, O at 2.39, O at 2.44, O at 3.03 Å", "atoms_with_most_spin": [{"atom": "Gd105", "spin": 6.97}, {"atom": "O100", "spin": 0.59, "from_the_added_atom_angstrom": 2.4, "bonds": "Gd at 2.36, La at 2.52, La at 2.56, La at 2.81, La at 2.98 Å"}, {"atom": "O102", "spin": 0.4, "from_the_added_atom_angstrom": 2.3, "bonds": "Gd at 2.33, La at 2.45, La at 2.49, La at 2.50 Å"}], "other_minima": [{"uncorrected_energy_over_this_in_hse06_ev": 0.83, "unpaired_electrons": 8, "carriers": "some trapped elsewhere in the film"}], "unpaired_electrons_tried_in_either_method": [8], "starts": {"HSE06": 3, "r²SCAN": 9}, "largest_force_ev_per_angstrom": 0.022, "relaxed_positions_of_atoms_that_moved_over_0.15_angstrom": {"O51": [4.87, 6.08, 10.05], "O72": [10.35, 7.95, 7.69], "O76": [9.73, 10.99, 8.18], "O77": [3.2, 2.05, 2.8], "O97": [11.79, 8.76, 2.31], "O100": [10.08, 9.18, 10.53], "O102": [11.02, 7.58, 11.75], "Gd105": [12.26, 8.45, 9.99]}}, {"charge": "0", "unpaired_electrons": 7, "carriers": "on or beside the defect", "lowest_of_the_charges_tried_at_fermi_levels": "above 0.88 eV and below 4.21 eV", "formation_energy_in_r2scan_ev": -0.05, "bonds_of_the_added_Gd": "O at 2.24, O at 2.30, O at 2.31, O at 2.41, O at 2.44, O at 2.60, O at 2.82 Å", "atoms_with_most_spin": [{"atom": "Gd105", "spin": 6.99}], "unpaired_electrons_tried_in_either_method": [7], "starts": {"HSE06": 1, "r²SCAN": 13}, "largest_force_ev_per_angstrom": 0.006, "relaxed_positions_of_atoms_that_moved_over_0.15_angstrom": {"O77": [3.2, 2.04, 2.79], "O96": [8.8, 5.99, 9.67], "O97": [11.83, 8.71, 2.34], "O100": [10.09, 9.52, 10.41], "O101": [0.67, 10.03, 11.27]}}, {"charge": "−1", "unpaired_electrons": 8, "carriers": "some trapped elsewhere in the film", "lowest_of_the_charges_tried_at_fermi_levels": "above 4.21 eV", "formation_energy_in_r2scan_ev": 3.44, "correction_included_in_hse06_ev": 0.04, "bonds_of_the_added_Gd": "O at 2.22, O at 2.26, O at 2.35, O at 2.39, O at 2.41, O at 2.98 Å", "atoms_with_most_spin": [{"atom": "Gd105", "spin": 7.21}, {"atom": "La35", "spin": 0.15, "from_the_added_atom_angstrom": 3.5, "bonds": "O at 2.30, O at 2.34, O at 2.40, O at 2.58, O at 2.70, O at 2.71 Å"}], "unpaired_electrons_tried_in_either_method": [8], "starts": {"HSE06": 2, "r²SCAN": 15}, "largest_force_ev_per_angstrom": 0.027, "relaxed_positions_of_atoms_that_moved_over_0.15_angstrom": {"La2": [6.04, -0.05, 10.31], "La3": [2.09, 11.13, 9.61], "La6": [10.35, 12.14, 10.15], "La9": [1.83, 2.31, 10.27], "La18": [11.04, 2.15, 7.92], "La20": [10.21, 10.34, 0.51], "La23": [6.37, 10.09, 0.51], "La27": [10.21, 3.2, 11.73], "La33": [2.07, 3.89, 1.61], "La34": [11.44, 6.7, 1.63], "O45": [8.19, 11.56, 11.5], "O46": [12.59, 5.27, 3.12], "O49": [8.15, 8.44, 5.35], "O51": [4.81, 6.17, 10.04], "O54": [0.82, 9.54, 8.37], "O56": [0.88, 8.92, 5.53], "O60": [3.02, 3.74, 8.86], "O62": [0.23, 0.06, 8.78], "O69": [12.52, 2.96, 6.21], "O70": [12.14, 3.74, 9.19], "O71": [9.77, 6.0, 3.8], "O72": [10.27, 7.89, 7.68], "O77": [3.17, 2.04, 2.74], "O78": [2.47, 8.25, 10.48], "O81": [1.19, 6.45, 8.6], "O83": [5.98, 8.85, 3.03], "O88": [8.23, 12.44, 3.18], "O89": [9.56, 5.57, 0.85], "O91": [9.74, 1.85, 9.9], "O96": [8.68, 6.02, 9.58], "O97": [11.77, 8.24, 3.34], "O100": [10.0, 8.91, 10.57], "O101": [0.18, 10.88, 11.07], "O102": [12.04, 8.4, 12.51], "Gd105": [12.16, 8.35, 10.16]}}]}